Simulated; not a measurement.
{"formula": "BiCu3Cr4O12", "space_group": "Im-3", "property": "magnetic ground state among collinear orders", "method": {"name": "r²SCAN+U (U = 1 eV on Cr)", "program": "dft", "known_error": "On oxides and halides with a U in our tests, it told rightly whether a magnet has a net moment or is an antiferromagnet in 158 of 184, missed measured ordered moments by 0.3 μB on average, and gave an order to 10 of 11 that really have none. Its competing phases and elements may have used any of our builds. Put on one zero, their energies agreed within 0.13 meV per atom in nine of ten, but about one magnetic run in fifty ended in another state."}, "notes": ["The moments are spins alone, and a site's is that within a sphere whose radius is about 0.4 of its atom's shortest bond.", "The values with spin–orbit coupling rest on a further run, with no atom moved and the spins started along c. All the others leave it out.", "r²SCAN binds monovalent Cu in oxides too weakly against divalent Cu and the metal, by about 0.1 eV for each Cu atom in our test against measurement. So it makes Cu₂O unstable against CuO and Cu, though the real one is stable.", "In our tests on oxides, the gap in r²SCAN with a U missed measured ones by 0.5 eV on average, and was about as often too wide as too narrow."], "caution": "Some of these results are doubtful; see the notes after them.", "structure": {"cell": {"a": 7.304}, "sites": [["Bi", "2a", 0, 0, 0], ["Cu", "6b", 0, 0.5, 0.5], ["Cr", "8c", 0.25, 0.25, 0.25], ["O", "24g", 0, 0.1725, 0.3105]], "relaxed_in": "r²SCAN+U (U = 1 eV on Cr)", "starting_structure": "a calculated one from the Alexandria database"}, "values": {"magnetic_order": "antiferromagnetic", "kind_of_order_is_decided_in_this_method": true, "net_moment_μB_per_formula_unit": 0.0, "site_moments_μB": {"Cr": [2.25, -2.25]}, "with_spin_orbit": {"sizes_of_spin_moments_μB": {"Cr": 2.25}}, "without_it_on_the_same_k_points": {"sizes_of_spin_moments_μB": {"Cr": 2.25}}, "list_of_orders": [{"order": "the ground state's order (spins opposed in all of the Cr–Cr pairs at 3.66 Å and none at 5.18 Å)", "energy_meV_per_magnetic_atom": -107}, {"order": "spins opposed in 2/3 of the Cr–Cr pairs at 3.66 Å and 2/3 at 5.18 Å", "energy_meV_per_magnetic_atom": -73}, {"order": "spins opposed in half of the Cr–Cr pairs at 3.66 Å and half at 5.18 Å", "energy_meV_per_magnetic_atom": -56}, {"order": "spins opposed in 1/3 of the Cr–Cr pairs at 3.66 Å and 2/3 at 5.18 Å", "energy_meV_per_magnetic_atom": -51}, {"order": "parallel spins", "energy_meV_per_magnetic_atom": 0}]}, "measured": ["Measured on BiCu3Cr4O12 (A-site ordered quadruple perovskite, low-temperature charge-disproportionated phase, C2/m): saturation moment per atom 0.2825 μB (powder, magnetization measurement)."], "ground_state": {"method": "r²SCAN+U", "program": "dft", "energy_above_hull_meV_per_atom": 1}, "notes_on_the_results": {"notes": ["By their coarse meshes of k-points, the list's energies can be several meV off.", "Spins are opposed in all of the Cr–Cr pairs at 3.65 Å and in none at 5.17 Å. The spins form alternating (111) layers, 2.1 Å apart.", "This is the lowest state found from 15 collinear starts. The list's distances and energies, per Cr, are from rougher runs with fewer k-points, on the structure relaxed from parallel spins. With the two compared states relaxed and with the full k-points, this state lies 113 meV per Cr below parallel spins. The list leaves out further states, from −46 up. In the list, the states at −56 and 0 are metals.", "The ground state's band edges weren't searched for again with spin–orbit coupling, so its gap with that may be too wide."]}}